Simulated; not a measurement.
{"formula": "V2W2Al", "space_group": "C2/m", "property": "relaxed structure and formation energy", "method": {"name": "r²SCAN", "program": "dft", "known_error": "On magnetic metals in our tests, it missed measured formation enthalpies by 0.08 eV per atom and volumes by 2% on average. Its competing phases and elements may have used any of our builds. Put on one zero, their energies agreed within 0.13 meV per atom in nine of ten, but about one magnetic run in fifty ended in another state."}, "notes": ["A learned potential took the relaxation's first steps, and DFT finished it. No distortion of lower symmetry was looked for, except any that an order of spins or orbitals brings, so the crystal may be unstable against one.", "In our tests the cohesive energies of 22 transition metals missed by 0.4 eV per atom on average, and a compound carries its elements' errors in proportion.", "The states at the Fermi level are averaged over about 0.1 eV.", "The formation energy is relative to bcc V, bcc W and fcc Al.", "Our list of phases has no other structure of this formula, so none was compared."], "caution": "Some of these results are doubtful; see the notes after them.", "values": {"formation_energy_eV_per_atom": -0.113, "energy_above_hull_meV_per_atom": 90, "cohesive_energy_eV_per_atom": 5.89, "band_gap_eV": 0.0, "states_at_fermi_level_per_eV_per_atom": 0.57, "unenhanced_sommerfeld_coefficient_mJ_per_K2_per_mol_of_atoms": 1.35, "density_g_per_cm3": 11.2, "volume_Å3_per_atom": 14.72, "magnetic_order": "antiferromagnetic", "kind_of_order_is_decided_in_this_method": false, "net_moment_μB_per_formula_unit": 0.0, "formation_energy_with_spin_orbit_eV_per_atom": -0.103, "band_gap_with_spin_orbit_eV": 0.0, "states_at_fermi_level_with_spin_orbit_per_eV_per_atom": 0.58, "dimensions_of_bonding": 3, "is_polar": false, "nearest_neighbours_Å": {"V–W": 2.64, "Al–Al": 2.66}, "neighbours": {"V": "6 W (3 at 2.64 to 2.73 and 3 at 3.07 to 3.11 Å), 4 V (2 at 2.66, 1 at 2.68 and 1 at 3.17 Å) and 4 Al (2 at 2.69 and 2 at 3.06 Å)", "W": "6 V (3 at 2.64 to 2.73 and 3 at 3.07 to 3.11 Å), 6 W (2 at 2.66, 2 at 2.68 and 2 at 3.09 Å) and 2 Al at 2.69 and 3.08 Å", "Al": "2 Al at 2.66 Å, 8 V (4 at 2.69 and 4 at 3.06 Å) and 4 W (2 at 2.69 and 2 at 3.08 Å)"}, "lowest_mixture_of_other_formulas": [{"formula": "VW3", "space_group": "Fm-3m", "share_of_atoms": 0.533, "formation_energy_eV_per_atom": -0.092, "structure_is_from": "the Materials Project"}, {"formula": "VAl", "space_group": "P2_1/m", "share_of_atoms": 0.333, "formation_energy_eV_per_atom": -0.351, "structure_is_from": "OQMD"}, {"formula": "V3Al", "space_group": "Fm-3m", "share_of_atoms": 0.133, "formation_energy_eV_per_atom": -0.278, "structure_is_from": "our own calculations"}], "energy_above_that_mixture_meV_per_atom": 90}, "structure": {"cell": {"a": 12.879, "b": 4.343, "c": 2.66, "beta": 98.3}, "sites": [["V", "4i", 0.3994, 0, 0.5794], ["W", "4i", 0.1989, 0, 0.798], ["Al", "2a", 0, 0, 0]], "relaxed_in": "r²SCAN", "before_relaxation": {"source": "a calculated one from the Alexandria database", "space_group": "C2/m", "cell": {"a": 12.946, "b": 4.361, "c": 2.677, "beta": 98.18}, "sites": [["V", "4i", 0.3997, 0, 0.5782], ["W", "4i", 0.1987, 0, 0.7987], ["Al", "2a", 0, 0, 0]]}}, "notes_on_the_results": {"notes": ["The values with spin–orbit coupling rest on a further run, with no atom moved and the spins started along c. All the others leave it out. The coupling's change in the states at the Fermi level is only rough, above all near a band's edge, since its tetrahedra aren't corrected for the bands' curvature.", "The hull is built from a list of measured and predicted phases of these elements, in the same method. Most of those were relaxed by a learned potential and then loosely by DFT, which in a few left the potential's cell as it was. Where a further search of such a phase's structure and magnetic order ended lower and lowers the hull, that result counts.", "The magnetic order is undecided, since the lowest states are too close to rank with confidence. Only some starts reach its moments, and DFT often gives such a metal moments that the real one lacks, so this one's may not be real."]}, "run_times": {"relaxation_and_ground_state": ["The learned potential PET-OMat, first guess at the structure, which DFT may not use (5 atoms): 7 s on 4 vCPUs (Intel Xeon).", "r²SCAN single point, 10 runs (5 atoms): from 7 s (480 k-points, light settings) to 38 s (448 k-points, spin-polarised, light settings) on 4 vCPUs (Intel Xeon), summing to 3.1 min.", "r²SCAN single point, 11 runs (10 atoms, spin-polarised): from 8 s (224 k-points, light settings) to 27 s (750 k-points) on 16 vCPUs (AMD EPYC), summing to 2.3 min.", "r²SCAN relaxation, 2 runs: 7 s (5 atoms, 504 k-points, 6 steps) and 40 s (10 atoms, 750 k-points, spin-polarised, 5 steps) on 16 vCPUs (AMD EPYC).", "r²SCAN single point with band energies (10 atoms, 750 k-points, bands at 465 k-points, spin-polarised): 37 s on 16 vCPUs (AMD EPYC).", "r²SCAN single point with density of states (10 atoms, 144 k-points, 1,152-point k-mesh for the density of states, spin-polarised): 17 s on 16 vCPUs (AMD EPYC).", "r²SCAN+SOC single point with density of states (10 atoms, 144 k-points, 1,152-point k-mesh for the density of states): 59 s on 16 vCPUs (AMD EPYC).", "Together these used 92 vCPU-minutes."]}}